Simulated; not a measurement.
{"material": "amorphous Si₂₄Ge₂₂S₄₈Te₆", "family": "infrared chalcogenide glasses", "design": {"base": "S", "second": "Ge", "second_percent": 22, "third": "Si", "third_percent": 24, "fourth": "Te", "fourth_percent": 6}, "nominal_atomic_percent": {"Ge": 22.0, "S": 48.0, "Si": 24.0, "Te": 6.0}, "method": "One cell of this glass, which learned potentials quenched from the melt and DFT then relaxed. One cell's values scatter about the glass's. The melts were cooled under a load, which was chosen to bring six trial glasses near their measured densities. So fast a quench leaves more disorder than a real glass has, and the composition may really crystallise or unmix. VASP then calculated the cells in r²SCAN+rVV10 at one k-point, without spin. A cell counts as relaxed if no force is over 0.15 eV/Å. A learned potential proposes how the ions follow a strain or a field, and directions in which it slides are pinned. That can leave one cell's modulus a fifth too high. The moduli are Voigt's averages, an upper bound. Neighbours are counted within 0.4 Å of the sum of their covalent radii but not across four-membered rings, and their means are over the atoms. The mean bond length averages each kind of bond's median. The formation energy is from the elements' crystals and molecules, whose runs had their own cutoff and k-meshes, with no correction. The electrons' responses are plain r²SCAN's. The spectrum is of independent electrons on a finer mesh, with the empty bands raised by HSE06's shift. Tauc's line is fitted where α is 100,000 to 400,000 per cm. The index is at 1550 nm, from that spectrum alone. The index leaves out the defects' absorption, below the Tauc gap or under 0.25 eV in r²SCAN. A nearly gapless cell's index can be a fifth from the others'.", "check_against_measurements": {"summary": "Against measurements on chalcogenide films and glasses, this method's mean error, and its root-mean-square error in a change, were: density 3% low and 4% (32 cases, and 1 with no value); Young's modulus 14% low and 20% (32 cases); index 7% high and 11% (18 cases); dielectric constant κ 4% high and 24% (8 cases, and 2 with no value); Tauc gap 22% low and 29% (27 cases). Over amorphous materials of all sorts, they were 1% high and 2% for 50 bond lengths, and 1% high and 13% for 53 coordination numbers. Between like materials the Tauc gap did no better than predicting no change. There were too few cases to judge dielectric constant κ. No formation energy or thermal conductivity was compared.", "properties": {"density": {"bar": "met", "least_change_taken_as_resolved": "10%"}, "Young's modulus": {"bar": "missed, with an error in a change of 20%, against a bar of 13% and 44% for predicting no change", "least_change_taken_as_resolved": "22%"}, "refractive index": {"bar": "missed, with an error in a change of 11%, against a bar of 3.5% and 22% for predicting no change", "least_change_taken_as_resolved": "13%"}, "mean bond length": {"bar": "missed, with an error in a change of 2.7% among films, against a bar of 2% and 22% for predicting no change", "least_change_taken_as_resolved": "4%"}, "mean coordination number": {"bar": "missed, with an error in a change of 13% (15% among films), against a bar of 10% and 69% for predicting no change", "least_change_taken_as_resolved": "17%"}}, "failed": {"Tauc gap, between like materials": "an error in a change of 29%, against a bar of 9% and 24% for predicting no change"}}, "atoms_in_the_cell": {"Ge": 22, "S": 48, "Si": 24, "Te": 6}, "density_g_per_cm3": 2.811, "youngs_modulus_gpa": 23.784, "mean_coordination": 2.88, "mean_bond_length_angstrom": 2.295, "formation_energy_ev_per_atom": -0.335, "static_dielectric_constant": 8.407, "refractive_index": 2.475, "tauc_gap_ev": 1.526, "bulk_modulus_gpa": 16.269, "shear_modulus_gpa": 9.465, "electronic_dielectric_constant": 5.77, "hse06_gap_between_levels_at_gamma_ev": 1.096, "failures": [], "structure_from_the_learned_potential": {"cubic_cell_side_angstrom": 13.946, "positions_angstrom": {"Ge": [[3.541, 3.678, 3.471], [9.83, 8.174, 0.8], [5.487, 12.529, 9.192], [9.199, 9.455, 4.5], [12.235, 5.233, 4.986], [8.512, 7.273, 8.263], [0.845, 12.937, 9.846], [7.952, 9.547, 11.311], [3.759, 3.072, 13.73], [7.894, 9.422, 13.853], [9.656, 7.487, 3.141], [7.743, 11.826, 10.189], [4.232, 7.946, 9.139], [0.992, 5.038, 0.087], [1.555, 13.18, 7.295], [7.684, 8.442, 6.233], [6.672, 8.016, 9.819], [13.856, 0.432, 3.431], [12.718, 11.542, 8.915], [13.543, 11.861, 2.911], [9.794, 4.54, 5.51], [4.695, 2.45, 11.432]], "S": [[1.755, 10.561, 12.047], [13.849, 2.075, 7.911], [4.18, 11.201, 0.916], [8.345, 4.982, 11.37], [12.513, 1.934, 4.596], [10.058, 2.12, 10.171], [9.199, 12.198, 8.441], [4.514, 6.037, 7.81], [11.512, 9.622, 0.938], [1.477, 5.115, 9.378], [2.591, 11.135, 6.951], [2.771, 13.909, 13.0], [11.925, 7.192, 3.451], [11.15, 10.077, 5.406], [13.765, 12.578, 0.59], [4.708, 4.741, 10.994], [9.264, 12.952, 3.653], [13.267, 7.685, 12.287], [1.084, 9.334, 1.229], [6.269, 8.359, 1.069], [13.792, 9.511, 8.489], [10.531, 6.244, 13.879], [1.179, 4.228, 5.933], [9.729, 1.286, 6.891], [6.998, 2.03, 12.428], [7.006, 1.017, 9.149], [7.11, 4.802, 0.638], [11.805, 5.065, 10.877], [10.313, 8.554, 8.804], [1.717, 3.138, 12.559], [13.923, 3.749, 1.711], [10.09, 3.05, 13.42], [3.688, 8.938, 3.255], [4.64, 11.928, 11.24], [9.389, 2.742, 2.79], [12.184, 6.825, 6.729], [1.908, 12.001, 3.405], [6.784, 13.406, 6.156], [8.682, 13.21, 11.777], [6.223, 0.745, 2.995], [13.474, 12.265, 6.541], [3.424, 2.763, 8.285], [6.228, 10.973, 3.747], [11.377, 10.455, 11.439], [8.303, 11.394, 0.923], [6.708, 3.075, 5.582], [1.643, 0.846, 5.013], [0.443, 9.062, 5.057]], "Si": [[5.945, 2.839, 3.593], [2.611, 10.455, 2.187], [1.447, 3.556, 7.945], [10.172, 8.724, 10.919], [12.372, 8.328, 5.29], [2.583, 12.442, 11.453], [0.62, 10.379, 6.748], [8.754, 2.332, 5.114], [0.254, 2.294, 5.787], [11.319, 6.875, 12.001], [0.688, 1.768, 1.525], [8.262, 13.912, 7.605], [7.752, 0.324, 4.411], [8.288, 1.101, 10.87], [7.717, 3.995, 2.587], [8.237, 11.183, 3.069], [5.265, 9.872, 2.17], [0.406, 10.743, 13.698], [12.519, 9.565, 13.014], [8.3, 5.724, 4.043], [3.618, 4.716, 9.174], [8.125, 3.775, 13.105], [10.169, 3.844, 11.409], [0.95, 1.119, 13.18]], "Te": [[3.63, 5.293, 1.159], [6.216, 6.916, 4.773], [5.908, 9.744, 7.772], [3.227, 1.493, 1.873], [13.29, 0.526, 11.348], [8.967, 4.778, 7.977]]}}, "structure_relaxed_by_dft": {"cubic_cell_side_angstrom": 13.93, "positions_angstrom": {"Ge": [[3.597, 3.778, 3.576], [9.822, 8.174, 0.776], [5.52, 12.512, 9.23], [9.188, 9.478, 4.419], [12.246, 5.183, 4.885], [8.557, 7.325, 8.149], [0.926, 12.998, 9.963], [7.948, 9.485, 11.276], [3.797, 3.126, 13.835], [7.906, 9.443, 13.817], [9.635, 7.469, 3.102], [7.783, 11.75, 10.162], [4.23, 7.873, 9.104], [0.918, 5.048, 0.234], [1.579, 13.14, 7.278], [7.683, 8.475, 6.156], [6.687, 7.994, 9.726], [13.773, 0.385, 3.486], [12.782, 11.518, 8.934], [13.503, 11.784, 2.928], [9.809, 4.47, 5.41], [4.653, 2.409, 11.495]], "S": [[1.596, 10.781, 11.87], [13.789, 2.0, 7.984], [4.217, 11.23, 0.917], [8.3, 4.978, 11.307], [12.408, 1.847, 4.68], [10.03, 2.106, 10.121], [9.201, 12.079, 8.371], [4.47, 5.975, 7.777], [11.528, 9.611, 0.925], [1.474, 5.033, 9.418], [2.567, 11.078, 6.915], [2.781, 0.017, 13.174], [11.925, 7.181, 3.368], [11.151, 10.039, 5.363], [13.665, 12.578, 0.602], [4.738, 4.676, 10.959], [9.31, 12.998, 3.608], [13.26, 7.704, 12.233], [1.183, 9.362, 1.111], [6.311, 8.376, 1.093], [13.787, 9.484, 8.512], [10.53, 6.245, 13.846], [1.055, 4.169, 5.978], [9.679, 1.293, 6.957], [7.003, 1.979, 12.399], [6.975, 0.89, 9.141], [6.998, 4.748, 0.577], [11.784, 5.061, 10.834], [10.372, 8.577, 8.764], [1.73, 3.22, 12.642], [13.822, 3.723, 1.851], [10.067, 3.084, 13.356], [3.719, 8.974, 3.266], [4.749, 12.066, 11.37], [9.386, 2.705, 2.539], [12.13, 6.769, 6.662], [1.886, 11.992, 3.384], [6.825, 13.339, 6.096], [8.768, 13.134, 11.716], [6.195, 0.751, 3.005], [13.421, 12.229, 6.61], [3.399, 2.702, 8.245], [6.263, 11.018, 3.721], [11.327, 10.456, 11.431], [8.32, 11.436, 0.879], [6.592, 3.066, 5.643], [1.585, 0.817, 5.059], [0.429, 9.034, 5.053]], "Si": [[5.957, 2.869, 3.586], [2.65, 10.477, 2.172], [1.413, 3.489, 7.981], [10.181, 8.694, 10.866], [12.328, 8.267, 5.235], [2.715, 12.597, 11.535], [0.599, 10.328, 6.735], [8.647, 2.338, 5.254], [0.166, 2.227, 5.86], [11.314, 6.857, 11.967], [0.651, 1.777, 1.608], [8.26, 13.824, 7.584], [7.781, 0.374, 4.37], [8.295, 1.051, 10.852], [7.73, 3.929, 2.497], [8.264, 11.238, 3.018], [5.295, 9.894, 2.17], [0.388, 10.796, 13.66], [12.502, 9.564, 12.976], [8.311, 5.667, 3.933], [3.612, 4.641, 9.162], [8.091, 3.767, 13.046], [10.121, 3.848, 11.346], [0.994, 1.227, 13.25]], "Te": [[3.574, 5.378, 1.255], [6.255, 6.834, 4.768], [5.825, 9.687, 7.67], [3.176, 1.568, 2.02], [13.321, 0.595, 11.402], [8.993, 4.829, 7.897]]}}, "run_times": ["melt and quench on a learned NEP in LAMMPS, and an anneal on PET-MAD-S 1.6, 6 runs (100 atoms): 1,001 to 1,395 s each on 4 vCPUs (AMD EPYC).", "r²SCAN+rVV10 relaxation in VASP, 6 runs (100 atoms): 338 to 1,427 s each on 16 vCPUs (AMD EPYC).", "r²SCAN response to a field in VASP, with no result: 3,359 s on 16 vCPUs (Intel Xeon).", "r²SCAN+rVV10 elastic constants in VASP, 6 runs (100 atoms): 770 to 1,288 s each on 16 vCPUs (AMD EPYC, Intel Xeon).", "HSE06 levels in VASP, 4 runs (100 atoms): 75 to 284 s each on 16 vCPUs (AMD EPYC, Intel Xeon).", "r²SCAN optical spectrum in VASP, 4 runs (100 atoms): 307 to 609 s each on 16 vCPUs (AMD EPYC, Intel Xeon).", "r²SCAN response to a field in VASP, 3 runs (100 atoms): 1,778 to 2,788 s each on 16 vCPUs (AMD EPYC, Intel Xeon).", "r²SCAN+rVV10 force constants in VASP, 3 runs (100 atoms): 494 to 751 s each on 16 vCPUs (AMD EPYC, Intel Xeon)."]}